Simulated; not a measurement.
{"material": "amorphous Sr₀.₈B₀.₂O₁.₁ on GaN", "family": "amorphous insulators on GaN and silicon carbide", "design": {"channel": "GaN", "host": "Sr", "guest": "B", "share": 0.2, "nitrogen": 0}, "what": "one periodic stack of amorphous Sr₀.₈B₀.₂O₁.₁ and GaN(0001), with two interfaces", "formula": "Ga120Sr40B10H18N120O64", "method": "Quenched from the melt with the learned potential PET-MAD, and partly relaxed in r²SCAN with the channel's inner planes held. The barriers use this stack's line-up, HSE06 edges for the channel, and dielectric-dependent PBE0 edges for the vibrating glass. The channel is two mirrored halves, whose backs are capped with hydrogen and face each other across a gap.", "check_against_measurements": {"summary": "Barriers for holes were compared with 18 photoemission values from three groups, mostly of simple oxides on GaN. A change of insulator within one group's values was 0.63 eV off, against 1.03 eV for predicting no change, but among the metal oxides alone it was hardly better than predicting no change. Barriers for electrons failed the same check (1.6 eV off, no better than no change), and oxynitrides, the interface's own dipole and the other properties are unchecked.", "properties": {"barrier for holes": {"bar": "missed, with an error in a change of 0.63 eV, where 0.5 was allowed and predicting no change gives 1.03", "least_change_taken_as_resolved": "0.65 eV"}}, "failed": {"barrier for electrons": "an error in a change of 1.63 eV, against a bar of 0.50 and 1.60 for predicting no change"}}, "known_limit": "Against 12 measured cases on GaN and SiC, ten of this method's conduction edges were within about 0.8 eV, as often high as low. MgO's was about 3 eV too low, and that of an oxide of Al and Ti 1.5 eV too high. So a change in the barrier for electrons between insulators was no better than predicting none.", "caveats": ["By our own rule, a cell is partly crystallised if its cations' strongest Bragg peak is over half a perfect crystal's. Glassy ones have 0.15 to 0.4 of it, and some lie between.", "The hybrid's gaps of these glasses can miss those of real films by about 2 eV either way. Silica's is 9.9 eV against a measured 8.9 (Afanas'ev and Stesmans, 2000), and MgO's barriers on GaN are 2.3 eV for holes and 0.1 for electrons, against a measured 1.2 and 2.8 (Supardan and colleagues, 2019)."], "quench_ps": 13.8, "partly_crystallised": false, "strongest_bragg_peak_of_the_cations": 0.173, "barriers_ev": {"electrons": 0.911, "holes": 1.052}, "r2scan_gap_at_one_k_point_ev": 2.182, "largest_force_left_ev_angstrom": 0.096, "structure_from_learned_potential": {"lattice_angstrom": [[9.567, 5.524, 0.0], [-9.567, 5.524, 0.0], [0.0, 0.0, 49.94]], "sites_fractional": [["Ga", 0.9953, 0.4945, 0.565], ["Ga", 0.1722, 0.8319, 0.5646], ["Ga", 0.0093, 0.0017, 0.5593], ["Ga", 0.1649, 0.3321, 0.5586], ["Ga", 0.3311, 0.6625, 0.5629], ["Ga", 0.3372, 0.1701, 0.5589], ["Ga", 0.4976, 0.4977, 0.5504], ["Ga", 0.6625, 0.8293, 0.563], ["Ga", 0.5076, 0.0064, 0.5652], ["Ga", 0.6679, 0.3413, 0.5649], ["Ga", 0.8371, 0.67, 0.5638], ["Ga", 0.8381, 0.1603, 0.565], ["N", 0.1641, 0.6618, 0.5502], ["N", 0.3381, 0.0017, 0.5502], ["N", 0.1703, 0.1683, 0.5461], ["N", 0.3307, 0.4983, 0.5469], ["N", 0.4984, 0.8348, 0.5501], ["N", 0.5031, 0.3328, 0.5471], ["N", 0.6674, 0.6657, 0.5484], ["N", 0.8345, 0.9928, 0.5495], ["N", 0.673, 0.1725, 0.5512], ["N", 0.8343, 0.503, 0.55], ["N", 0.0057, 0.8325, 0.5494], ["N", 0.9973, 0.3307, 0.5493], ["Ga", 0.1652, 0.6655, 0.5111], ["Ga", 0.3339, 0.9983, 0.5107], ["Ga", 0.1668, 0.1666, 0.5082], ["Ga", 0.3301, 0.5004, 0.5079], ["Ga", 0.4996, 0.8341, 0.5109], ["Ga", 0.5013, 0.3302, 0.5081], ["Ga", 0.6711, 0.6707, 0.5089], ["Ga", 0.8334, 1.0, 0.5103], ["Ga", 0.6677, 0.1674, 0.5117], ["Ga", 0.8336, 0.5001, 0.5111], ["Ga", 0.0014, 0.8326, 0.5103], ["Ga", 0.9976, 0.3331, 0.5104], ["N", 0.0, 0.5, 0.497], ["N", 0.1667, 0.8333, 0.497], ["N", 0.0, 0.0, 0.497], ["N", 0.1667, 0.3333, 0.497], ["N", 0.3333, 0.6667, 0.497], ["N", 0.3333, 0.1667, 0.497], ["N", 0.5, 0.5, 0.497], ["N", 0.6667, 0.8333, 0.497], ["N", 0.5, 0.0, 0.497], ["N", 0.6667, 0.3333, 0.497], ["N", 0.8333, 0.6667, 0.497], ["N", 0.8333, 0.1667, 0.497], ["Ga", 0.0, 0.5, 0.4578], ["Ga", 0.1667, 0.8333, 0.4578], ["Ga", 0.0, 0.0, 0.4578], ["Ga", 0.1667, 0.3333, 0.4578], ["Ga", 0.3333, 0.6667, 0.4578], ["Ga", 0.3333, 0.1667, 0.4578], ["Ga", 0.5, 0.5, 0.4578], ["Ga", 0.6667, 0.8333, 0.4578], ["Ga", 0.5, 0.0, 0.4578], ["Ga", 0.6667, 0.3333, 0.4578], ["Ga", 0.8333, 0.6667, 0.4578], ["Ga", 0.8333, 0.1667, 0.4578], ["N", 0.1667, 0.6667, 0.445], ["N", 0.3333, 1.0, 0.445], ["N", 0.1667, 0.1667, 0.445], ["N", 0.3333, 0.5, 0.445], ["N", 0.5, 0.8333, 0.445], ["N", 0.5, 0.3333, 0.445], ["N", 0.6667, 0.6667, 0.445], ["N", 0.8333, 1.0, 0.445], ["N", 0.6667, 0.1667, 0.445], ["N", 0.8333, 0.5, 0.445], ["N", 0.0, 0.8333, 0.445], ["N", 1.0, 0.3333, 0.445], ["Ga", 0.1667, 0.6667, 0.4058], ["Ga", 0.3333, 1.0, 0.4058], ["Ga", 0.1667, 0.1667, 0.4058], ["Ga", 0.3333, 0.5, 0.4058], ["Ga", 0.5, 0.8333, 0.4058], ["Ga", 0.5, 0.3333, 0.4058], ["Ga", 0.6667, 0.6667, 0.4058], ["Ga", 0.8333, 1.0, 0.4058], ["Ga", 0.6667, 0.1667, 0.4058], ["Ga", 0.8333, 0.5, 0.4058], ["Ga", 0.0, 0.8333, 0.4058], ["Ga", 1.0, 0.3333, 0.4058], ["N", 0.0, 0.5, 0.393], ["N", 0.1667, 0.8333, 0.393], ["N", 0.0, 0.0, 0.393], ["N", 0.1667, 0.3333, 0.393], ["N", 0.3333, 0.6667, 0.393], ["N", 0.3333, 0.1667, 0.393], ["N", 0.5, 0.5, 0.393], ["N", 0.6667, 0.8333, 0.393], ["N", 0.5, 0.0, 0.393], ["N", 0.6667, 0.3333, 0.393], ["N", 0.8333, 0.6667, 0.393], ["N", 0.8333, 0.1667, 0.393], ["Ga", 0.0, 0.5, 0.3538], ["Ga", 0.1667, 0.8333, 0.3538], ["Ga", 0.0, 0.0, 0.3538], ["Ga", 0.1667, 0.3333, 0.3538], ["Ga", 0.3333, 0.6667, 0.3538], ["Ga", 0.3333, 0.1667, 0.3538], ["Ga", 0.5, 0.5, 0.3538], ["Ga", 0.6667, 0.8333, 0.3538], ["Ga", 0.5, 0.0, 0.3538], ["Ga", 0.6667, 0.3333, 0.3538], ["Ga", 0.8333, 0.6667, 0.3538], ["Ga", 0.8333, 0.1667, 0.3538], ["N", 0.1667, 0.6667, 0.341], ["N", 0.3333, 1.0, 0.341], ["N", 0.1667, 0.1667, 0.341], ["N", 0.3333, 0.5, 0.341], ["N", 0.5, 0.8333, 0.341], ["N", 0.5, 0.3333, 0.341], ["N", 0.6667, 0.6667, 0.341], ["N", 0.8333, 1.0, 0.341], ["N", 0.6667, 0.1667, 0.341], ["N", 0.8333, 0.5, 0.341], ["N", 0.0, 0.8333, 0.341], ["N", 1.0, 0.3333, 0.341], ["H", 0.3333, 1.0, 0.3206], ["H", 0.1667, 0.1667, 0.3206], ["H", 0.3333, 0.5, 0.3206], ["H", 0.5, 0.8333, 0.3206], ["H", 0.6667, 0.6667, 0.3206], ["H", 0.6667, 0.1667, 0.3206], ["H", 0.8333, 0.5, 0.3206], ["H", 0.0, 0.8333, 0.3206], ["H", 1.0, 0.3333, 0.3206], ["Ga", 0.9967, 0.5064, 0.9978], ["Ga", 0.1621, 0.8273, 0.0059], ["Ga", 0.0084, 0.9969, 0.9972], ["Ga", 0.1646, 0.3316, 0.9961], ["Ga", 0.3395, 0.6617, 0.9968], ["Ga", 0.3387, 0.1785, 0.9996], ["Ga", 0.5222, 0.5058, 0.0011], ["Ga", 0.6751, 0.8427, 0.997], ["Ga", 0.4926, 0.9962, 0.9963], ["Ga", 0.6646, 0.3319, 0.0117], ["Ga", 0.8095, 0.6423, 0.0017], ["Ga", 0.8356, 0.1761, 0.9978], ["N", 0.1724, 0.6651, 0.0123], ["N", 0.3285, 0.0009, 0.0118], ["N", 0.1667, 0.1666, 0.012], ["N", 0.3414, 0.4951, 0.0106], ["N", 0.502, 0.8357, 0.0105], ["N", 0.5003, 0.3351, 0.0165], ["N", 0.6692, 0.6803, 0.0152], ["N", 0.8433, 0.0093, 0.0107], ["N", 0.6602, 0.1605, 0.0127], ["N", 0.8336, 0.4964, 0.0159], ["N", 0.9888, 0.8193, 0.0117], ["N", 0.0032, 0.3421, 0.0115], ["Ga", 0.1681, 0.6645, 0.0519], ["Ga", 0.335, 0.002, 0.0518], ["Ga", 0.1659, 0.1672, 0.0509], ["Ga", 0.3337, 0.4987, 0.0504], ["Ga", 0.5005, 0.8328, 0.0502], ["Ga", 0.497, 0.3337, 0.0545], ["Ga", 0.6664, 0.6691, 0.053], ["Ga", 0.8347, 0.0008, 0.0503], ["Ga", 0.6663, 0.1616, 0.0525], ["Ga", 0.8369, 0.5026, 0.0542], ["Ga", 0.9972, 0.8327, 0.052], ["Ga", 0.001, 0.3343, 0.0506], ["N", 0.0, 0.5, 0.0648], ["N", 0.1667, 0.8333, 0.0648], ["N", 0.0, 0.0, 0.0648], ["N", 0.1667, 0.3333, 0.0648], ["N", 0.3333, 0.6667, 0.0648], ["N", 0.3333, 0.1667, 0.0648], ["N", 0.5, 0.5, 0.0648], ["N", 0.6667, 0.8333, 0.0648], ["N", 0.5, 0.0, 0.0648], ["N", 0.6667, 0.3333, 0.0648], ["N", 0.8333, 0.6667, 0.0648], ["N", 0.8333, 0.1667, 0.0648], ["Ga", 0.0, 0.5, 0.104], ["Ga", 0.1667, 0.8333, 0.104], ["Ga", 0.0, 0.0, 0.104], ["Ga", 0.1667, 0.3333, 0.104], ["Ga", 0.3333, 0.6667, 0.104], ["Ga", 0.3333, 0.1667, 0.104], ["Ga", 0.5, 0.5, 0.104], ["Ga", 0.6667, 0.8333, 0.104], ["Ga", 0.5, 0.0, 0.104], ["Ga", 0.6667, 0.3333, 0.104], ["Ga", 0.8333, 0.6667, 0.104], ["Ga", 0.8333, 0.1667, 0.104], ["N", 0.1667, 0.6667, 0.1168], ["N", 0.3333, 1.0, 0.1168], ["N", 0.1667, 0.1667, 0.1168], ["N", 0.3333, 0.5, 0.1168], ["N", 0.5, 0.8333, 0.1168], ["N", 0.5, 0.3333, 0.1168], ["N", 0.6667, 0.6667, 0.1168], ["N", 0.8333, 1.0, 0.1168], ["N", 0.6667, 0.1667, 0.1168], ["N", 0.8333, 0.5, 0.1168], ["N", 0.0, 0.8333, 0.1168], ["N", 1.0, 0.3333, 0.1168], ["Ga", 0.1667, 0.6667, 0.156], ["Ga", 0.3333, 1.0, 0.156], ["Ga", 0.1667, 0.1667, 0.156], ["Ga", 0.3333, 0.5, 0.156], ["Ga", 0.5, 0.8333, 0.156], ["Ga", 0.5, 0.3333, 0.156], ["Ga", 0.6667, 0.6667, 0.156], ["Ga", 0.8333, 1.0, 0.156], ["Ga", 0.6667, 0.1667, 0.156], ["Ga", 0.8333, 0.5, 0.156], ["Ga", 0.0, 0.8333, 0.156], ["Ga", 1.0, 0.3333, 0.156], ["N", 0.0, 0.5, 0.1688], ["N", 0.1667, 0.8333, 0.1688], ["N", 0.0, 0.0, 0.1688], ["N", 0.1667, 0.3333, 0.1688], ["N", 0.3333, 0.6667, 0.1688], ["N", 0.3333, 0.1667, 0.1688], ["N", 0.5, 0.5, 0.1688], ["N", 0.6667, 0.8333, 0.1688], ["N", 0.5, 0.0, 0.1688], ["N", 0.6667, 0.3333, 0.1688], ["N", 0.8333, 0.6667, 0.1688], ["N", 0.8333, 0.1667, 0.1688], ["Ga", 0.0, 0.5, 0.208], ["Ga", 0.1667, 0.8333, 0.208], ["Ga", 0.0, 0.0, 0.208], ["Ga", 0.1667, 0.3333, 0.208], ["Ga", 0.3333, 0.6667, 0.208], ["Ga", 0.3333, 0.1667, 0.208], ["Ga", 0.5, 0.5, 0.208], ["Ga", 0.6667, 0.8333, 0.208], ["Ga", 0.5, 0.0, 0.208], ["Ga", 0.6667, 0.3333, 0.208], ["Ga", 0.8333, 0.6667, 0.208], ["Ga", 0.8333, 0.1667, 0.208], ["N", 0.1667, 0.6667, 0.2208], ["N", 0.3333, 1.0, 0.2208], ["N", 0.1667, 0.1667, 0.2208], ["N", 0.3333, 0.5, 0.2208], ["N", 0.5, 0.8333, 0.2208], ["N", 0.5, 0.3333, 0.2208], ["N", 0.6667, 0.6667, 0.2208], ["N", 0.8333, 1.0, 0.2208], ["N", 0.6667, 0.1667, 0.2208], ["N", 0.8333, 0.5, 0.2208], ["N", 0.0, 0.8333, 0.2208], ["N", 1.0, 0.3333, 0.2208], ["H", 0.3333, 1.0, 0.2413], ["H", 0.1667, 0.1667, 0.2413], ["H", 0.3333, 0.5, 0.2413], ["H", 0.5, 0.8333, 0.2413], ["H", 0.6667, 0.6667, 0.2413], ["H", 0.6667, 0.1667, 0.2413], ["H", 0.8333, 0.5, 0.2413], ["H", 0.0, 0.8333, 0.2413], ["H", 1.0, 0.3333, 0.2413], ["O", 0.4743, 0.0084, 0.9601], ["O", 0.9177, 0.3848, 0.8951], ["Sr", 0.0627, 0.0372, 0.8857], ["B", 0.1857, 0.1832, 0.5966], ["O", 0.1621, 0.0132, 0.7719], ["O", 0.8125, 0.1539, 0.8417], ["Sr", 0.0462, 0.0715, 0.682], ["Sr", 0.7215, 0.0415, 0.7105], ["Sr", 0.3082, 0.5982, 0.8061], ["B", 0.3147, 0.044, 0.6818], ["B", 0.6805, 0.7568, 0.7846], ["O", 0.5451, 0.2889, 0.9113], ["Sr", 0.0459, 0.0863, 0.8066], ["O", 0.5773, 0.2184, 0.8229], ["O", 0.3741, 0.8582, 0.818], ["O", 0.335, 0.6375, 0.9608], ["O", 0.9719, 0.5614, 0.9647], ["O", 0.4082, 0.9447, 0.8896], ["O", 0.4824, 0.1081, 0.7397], ["Sr", 0.6464, 0.27, 0.9512], ["O", 0.1701, 0.1209, 0.8444], ["Sr", 0.279, 0.3731, 0.8642], ["O", 0.1912, 0.8331, 0.6008], ["Sr", 0.998, 0.3828, 0.6864], ["B", 0.7609, 0.0658, 0.8635], ["B", 0.9288, 0.2675, 0.8933], ["B", 0.6458, 0.2512, 0.7992], ["O", 0.2271, 0.7224, 0.9052], ["Sr", 0.344, 0.0458, 0.8462], ["O", 0.6979, 0.6453, 0.7765], ["O", 0.9302, 0.8401, 0.66], ["O", 0.1602, 0.613, 0.7692], ["O", 0.397, 0.2371, 0.9656], ["Sr", 0.3051, 0.1865, 0.7404], ["Sr", 0.3936, 0.7267, 0.866], ["Sr", 0.7449, 0.2419, 0.6217], ["O", 0.6379, 0.3626, 0.6001], ["O", 0.6401, 0.7934, 0.5988], ["O", 0.4575, 0.6078, 0.9027], ["Sr", 0.9995, 0.6735, 0.6258], ["Sr", 0.6875, 0.3, 0.8716], ["B", 0.1422, 0.6258, 0.7424], ["O", 0.286, 0.3947, 0.7287], ["O", 0.0963, 0.3151, 0.7949], ["O", 0.3053, 0.2278, 0.9052], ["O", 0.1701, 0.8894, 0.8873], ["Sr", 0.2856, 0.0406, 0.9388], ["O", 0.0791, 0.0457, 0.5961], ["Sr", 0.361, 0.7327, 0.6888], ["Sr", 0.6009, 0.2584, 0.6963], ["O", 0.1192, 0.6019, 0.6634], ["O", 0.3223, 0.2104, 0.5958], ["Sr", 0.302, 0.8926, 0.7726], ["O", 0.6057, 0.1381, 0.7802], ["O", 0.6629, 0.5316, 0.9736], ["O", 0.0267, 0.522, 0.7286], ["O", 0.8304, 0.6963, 0.5997], ["Sr", 0.8617, 0.9252, 0.6189], ["Sr", 0.4706, 0.804, 0.6231], ["O", 0.7831, 0.543, 0.8576], ["Sr", 0.3662, 0.3941, 0.6811], ["O", 0.1337, 0.2999, 0.6649], ["O", 0.1544, 0.5432, 0.8458], ["O", 0.1466, 0.3204, 0.9598], ["Sr", 0.0208, 0.6219, 0.8727], ["Sr", 0.1103, 0.5026, 0.9362], ["Sr", 0.3417, 0.0437, 0.6233], ["O", 0.0456, 0.2605, 0.8982], ["O", 0.7621, 0.2132, 0.6727], ["O", 0.2397, 0.7445, 0.7288], ["O", 0.7029, 0.8483, 0.9609], ["Sr", 0.6221, 0.9572, 0.8124], ["Sr", 0.1541, 0.4528, 0.6261], ["Sr", 0.4988, 0.8205, 0.9333], ["O", 0.856, 0.8542, 0.9052], ["O", 0.8865, 0.7232, 0.7215], ["O", 0.3828, 0.1748, 0.6696], ["Sr", 0.9324, 0.9023, 0.7505], ["O", 0.8166, 0.2022, 0.9626], ["O", 0.3306, 0.6166, 0.5976], ["O", 0.8434, 0.1271, 0.6003], ["O", 0.5924, 0.457, 0.7126], ["O", 0.4675, 0.5717, 0.839], ["O", 0.7308, 0.24, 0.7384], ["O", 0.4927, 0.6075, 0.6545], ["O", 0.9475, 0.0971, 0.7234], ["Sr", 0.9599, 0.3802, 0.8193], ["O", 0.2194, 0.0227, 0.7019], ["O", 0.7479, 0.3816, 0.7924], ["O", 0.8004, 0.134, 0.8891], ["O", 0.6699, 0.9262, 0.8613], ["O", 0.549, 0.7432, 0.7826], ["B", 0.2696, 0.8541, 0.8947], ["Sr", 0.5054, 0.5988, 0.7411], ["Sr", 0.6724, 0.693, 0.8766], ["Sr", 0.0645, 0.3299, 0.7495], ["B", 0.4371, 0.2693, 0.8947], ["Sr", 0.0762, 0.7601, 0.6947], ["O", 0.4604, 0.2919, 0.8675], ["Sr", 0.385, 0.4279, 0.9397], ["Sr", 0.715, 0.6933, 0.6867], ["O", 0.1643, 0.2939, 0.5952], ["O", 0.5843, 0.7912, 0.7092], ["Sr", 0.9202, 0.0906, 0.9403], ["O", 0.3386, 0.9394, 0.673], ["O", 0.7942, 0.8845, 0.7921], ["O", 0.9719, 0.4689, 0.6014], ["B", 0.6092, 0.1655, 0.7521], ["Sr", 0.7944, 0.5146, 0.7473], ["O", 0.0416, 0.9731, 0.9616], ["Sr", 0.6176, 0.4809, 0.8228], ["Sr", 0.8445, 0.7467, 0.9445], ["O", 0.5191, 0.0215, 0.6021], ["Sr", 0.5796, 0.551, 0.6123]]}, "structure_after_r2scan": {"lattice_angstrom": [[9.567, 5.524, 0.0], [-9.567, 5.524, 0.0], [0.0, 0.0, 49.94]], "sites_fractional": [["Ga", 0.9935, 0.4938, 0.5646], ["Ga", 0.1697, 0.8315, 0.5644], ["Ga", 0.0087, 0.002, 0.5593], ["Ga", 0.1649, 0.3326, 0.5589], ["Ga", 0.3286, 0.6631, 0.563], ["Ga", 0.3367, 0.1698, 0.5591], ["Ga", 0.4976, 0.4982, 0.5502], ["Ga", 0.6597, 0.827, 0.5626], ["Ga", 0.5053, 0.0039, 0.5656], ["Ga", 0.6676, 0.3394, 0.5649], ["Ga", 0.8353, 0.6688, 0.5632], ["Ga", 0.8368, 0.1594, 0.5653], ["N", 0.162, 0.6618, 0.55], ["N", 0.3371, 0.0013, 0.5503], ["N", 0.1701, 0.1688, 0.5462], ["N", 0.3306, 0.4991, 0.5472], ["N", 0.4964, 0.8338, 0.55], ["N", 0.5024, 0.3327, 0.5473], ["N", 0.6671, 0.6655, 0.5479], ["N", 0.8335, 0.9924, 0.5497], ["N", 0.6715, 0.1704, 0.5515], ["N", 0.8326, 0.5017, 0.5498], ["N", 0.0041, 0.8328, 0.5493], ["N", 0.9969, 0.3298, 0.5495], ["Ga", 0.1648, 0.6656, 0.511], ["Ga", 0.334, 0.9983, 0.5108], ["Ga", 0.1668, 0.1667, 0.5083], ["Ga", 0.3298, 0.5006, 0.5082], ["Ga", 0.4991, 0.8342, 0.5109], ["Ga", 0.5012, 0.33, 0.5083], ["Ga", 0.6711, 0.6707, 0.5088], ["Ga", 0.8332, 1.0, 0.5105], ["Ga", 0.6674, 0.1669, 0.5118], ["Ga", 0.8335, 0.5, 0.5109], ["Ga", 0.0012, 0.8327, 0.5103], ["Ga", 0.9975, 0.3329, 0.5105], ["N", 0.0, 0.5, 0.497], ["N", 0.1667, 0.8333, 0.497], ["N", 0.0, 0.0, 0.497], ["N", 0.1667, 0.3333, 0.497], ["N", 0.3333, 0.6667, 0.497], ["N", 0.3333, 0.1667, 0.497], ["N", 0.5, 0.5, 0.497], ["N", 0.6667, 0.8333, 0.497], ["N", 0.5, 0.0, 0.497], ["N", 0.6667, 0.3333, 0.497], ["N", 0.8333, 0.6667, 0.497], ["N", 0.8333, 0.1667, 0.497], ["Ga", 0.0, 0.5, 0.4578], ["Ga", 0.1667, 0.8333, 0.4578], ["Ga", 0.0, 0.0, 0.4578], ["Ga", 0.1667, 0.3333, 0.4578], ["Ga", 0.3333, 0.6667, 0.4578], ["Ga", 0.3333, 0.1667, 0.4578], ["Ga", 0.5, 0.5, 0.4578], ["Ga", 0.6667, 0.8333, 0.4578], ["Ga", 0.5, 0.0, 0.4578], ["Ga", 0.6667, 0.3333, 0.4578], ["Ga", 0.8333, 0.6667, 0.4578], ["Ga", 0.8333, 0.1667, 0.4578], ["N", 0.1667, 0.6667, 0.445], ["N", 0.3333, 1.0, 0.445], ["N", 0.1667, 0.1667, 0.445], ["N", 0.3333, 0.5, 0.445], ["N", 0.5, 0.8333, 0.445], ["N", 0.5, 0.3333, 0.445], ["N", 0.6667, 0.6667, 0.445], ["N", 0.8333, 1.0, 0.445], ["N", 0.6667, 0.1667, 0.445], ["N", 0.8333, 0.5, 0.445], ["N", 0.0, 0.8333, 0.445], ["N", 1.0, 0.3333, 0.445], ["Ga", 0.1667, 0.6667, 0.4058], ["Ga", 0.3333, 1.0, 0.4058], ["Ga", 0.1667, 0.1667, 0.4058], ["Ga", 0.3333, 0.5, 0.4058], ["Ga", 0.5, 0.8333, 0.4058], ["Ga", 0.5, 0.3333, 0.4058], ["Ga", 0.6667, 0.6667, 0.4058], ["Ga", 0.8333, 1.0, 0.4058], ["Ga", 0.6667, 0.1667, 0.4058], ["Ga", 0.8333, 0.5, 0.4058], ["Ga", 0.0, 0.8333, 0.4058], ["Ga", 1.0, 0.3333, 0.4058], ["N", 0.0, 0.5, 0.393], ["N", 0.1667, 0.8333, 0.393], ["N", 0.0, 0.0, 0.393], ["N", 0.1667, 0.3333, 0.393], ["N", 0.3333, 0.6667, 0.393], ["N", 0.3333, 0.1667, 0.393], ["N", 0.5, 0.5, 0.393], ["N", 0.6667, 0.8333, 0.393], ["N", 0.5, 0.0, 0.393], ["N", 0.6667, 0.3333, 0.393], ["N", 0.8333, 0.6667, 0.393], ["N", 0.8333, 0.1667, 0.393], ["Ga", 0.0, 0.5, 0.3538], ["Ga", 0.1667, 0.8333, 0.3538], ["Ga", 0.0, 0.0, 0.3538], ["Ga", 0.1667, 0.3333, 0.3538], ["Ga", 0.3333, 0.6667, 0.3538], ["Ga", 0.3333, 0.1667, 0.3538], ["Ga", 0.5, 0.5, 0.3538], ["Ga", 0.6667, 0.8333, 0.3538], ["Ga", 0.5, 0.0, 0.3538], ["Ga", 0.6667, 0.3333, 0.3538], ["Ga", 0.8333, 0.6667, 0.3538], ["Ga", 0.8333, 0.1667, 0.3538], ["N", 0.1667, 0.6667, 0.341], ["N", 0.3333, 1.0, 0.341], ["N", 0.1667, 0.1667, 0.341], ["N", 0.3333, 0.5, 0.341], ["N", 0.5, 0.8333, 0.341], ["N", 0.5, 0.3333, 0.341], ["N", 0.6667, 0.6667, 0.341], ["N", 0.8333, 1.0, 0.341], ["N", 0.6667, 0.1667, 0.341], ["N", 0.8333, 0.5, 0.341], ["N", 0.0, 0.8333, 0.341], ["N", 1.0, 0.3333, 0.341], ["H", 0.3333, 1.0, 0.3206], ["H", 0.1667, 0.1667, 0.3206], ["H", 0.3333, 0.5, 0.3206], ["H", 0.5, 0.8333, 0.3206], ["H", 0.6667, 0.6667, 0.3206], ["H", 0.6667, 0.1667, 0.3206], ["H", 0.8333, 0.5, 0.3206], ["H", 0.0, 0.8333, 0.3206], ["H", 1.0, 0.3333, 0.3206], ["Ga", 0.9967, 0.5088, 0.9983], ["Ga", 0.1611, 0.8276, 0.0054], ["Ga", 0.0071, 0.9978, 0.9975], ["Ga", 0.1629, 0.3322, 0.9964], ["Ga", 0.3372, 0.6624, 0.9968], ["Ga", 0.3371, 0.179, 0.9996], ["Ga", 0.5221, 0.5063, 0.0008], ["Ga", 0.6732, 0.843, 0.9975], ["Ga", 0.4919, 0.9978, 0.9967], ["Ga", 0.6644, 0.3331, 0.0112], ["Ga", 0.8116, 0.6438, 0.0015], ["Ga", 0.8338, 0.1785, 0.9979], ["N", 0.1721, 0.6664, 0.0127], ["N", 0.3273, 0.0017, 0.0118], ["N", 0.1657, 0.1675, 0.0121], ["N", 0.3411, 0.4959, 0.0104], ["N", 0.5004, 0.8361, 0.0107], ["N", 0.5, 0.3358, 0.0162], ["N", 0.6695, 0.6802, 0.0149], ["N", 0.8423, 0.011, 0.0107], ["N", 0.6595, 0.1617, 0.013], ["N", 0.833, 0.4971, 0.016], ["N", 0.9887, 0.8208, 0.0118], ["N", 0.0023, 0.3433, 0.0117], ["Ga", 0.1681, 0.665, 0.0519], ["Ga", 0.3344, 0.0018, 0.0517], ["Ga", 0.1657, 0.1673, 0.0509], ["Ga", 0.3338, 0.4988, 0.0503], ["Ga", 0.5001, 0.8329, 0.0503], ["Ga", 0.497, 0.3338, 0.0543], ["Ga", 0.6664, 0.6691, 0.0528], ["Ga", 0.8347, 0.0013, 0.0503], ["Ga", 0.6661, 0.162, 0.0525], ["Ga", 0.8366, 0.5025, 0.0542], ["Ga", 0.9971, 0.8326, 0.0519], ["Ga", 0.0009, 0.3347, 0.0507], ["N", 0.0, 0.5, 0.0648], ["N", 0.1667, 0.8333, 0.0648], ["N", 0.0, 0.0, 0.0648], ["N", 0.1667, 0.3333, 0.0648], ["N", 0.3333, 0.6667, 0.0648], ["N", 0.3333, 0.1667, 0.0648], ["N", 0.5, 0.5, 0.0648], ["N", 0.6667, 0.8333, 0.0648], ["N", 0.5, 0.0, 0.0648], ["N", 0.6667, 0.3333, 0.0648], ["N", 0.8333, 0.6667, 0.0648], ["N", 0.8333, 0.1667, 0.0648], ["Ga", 0.0, 0.5, 0.104], ["Ga", 0.1667, 0.8333, 0.104], ["Ga", 0.0, 0.0, 0.104], ["Ga", 0.1667, 0.3333, 0.104], ["Ga", 0.3333, 0.6667, 0.104], ["Ga", 0.3333, 0.1667, 0.104], ["Ga", 0.5, 0.5, 0.104], ["Ga", 0.6667, 0.8333, 0.104], ["Ga", 0.5, 0.0, 0.104], ["Ga", 0.6667, 0.3333, 0.104], ["Ga", 0.8333, 0.6667, 0.104], ["Ga", 0.8333, 0.1667, 0.104], ["N", 0.1667, 0.6667, 0.1168], ["N", 0.3333, 1.0, 0.1168], ["N", 0.1667, 0.1667, 0.1168], ["N", 0.3333, 0.5, 0.1168], ["N", 0.5, 0.8333, 0.1168], ["N", 0.5, 0.3333, 0.1168], ["N", 0.6667, 0.6667, 0.1168], ["N", 0.8333, 1.0, 0.1168], ["N", 0.6667, 0.1667, 0.1168], ["N", 0.8333, 0.5, 0.1168], ["N", 0.0, 0.8333, 0.1168], ["N", 1.0, 0.3333, 0.1168], ["Ga", 0.1667, 0.6667, 0.156], ["Ga", 0.3333, 1.0, 0.156], ["Ga", 0.1667, 0.1667, 0.156], ["Ga", 0.3333, 0.5, 0.156], ["Ga", 0.5, 0.8333, 0.156], ["Ga", 0.5, 0.3333, 0.156], ["Ga", 0.6667, 0.6667, 0.156], ["Ga", 0.8333, 1.0, 0.156], ["Ga", 0.6667, 0.1667, 0.156], ["Ga", 0.8333, 0.5, 0.156], ["Ga", 0.0, 0.8333, 0.156], ["Ga", 1.0, 0.3333, 0.156], ["N", 0.0, 0.5, 0.1688], ["N", 0.1667, 0.8333, 0.1688], ["N", 0.0, 0.0, 0.1688], ["N", 0.1667, 0.3333, 0.1688], ["N", 0.3333, 0.6667, 0.1688], ["N", 0.3333, 0.1667, 0.1688], ["N", 0.5, 0.5, 0.1688], ["N", 0.6667, 0.8333, 0.1688], ["N", 0.5, 0.0, 0.1688], ["N", 0.6667, 0.3333, 0.1688], ["N", 0.8333, 0.6667, 0.1688], ["N", 0.8333, 0.1667, 0.1688], ["Ga", 0.0, 0.5, 0.208], ["Ga", 0.1667, 0.8333, 0.208], ["Ga", 0.0, 0.0, 0.208], ["Ga", 0.1667, 0.3333, 0.208], ["Ga", 0.3333, 0.6667, 0.208], ["Ga", 0.3333, 0.1667, 0.208], ["Ga", 0.5, 0.5, 0.208], ["Ga", 0.6667, 0.8333, 0.208], ["Ga", 0.5, 0.0, 0.208], ["Ga", 0.6667, 0.3333, 0.208], ["Ga", 0.8333, 0.6667, 0.208], ["Ga", 0.8333, 0.1667, 0.208], ["N", 0.1667, 0.6667, 0.2208], ["N", 0.3333, 1.0, 0.2208], ["N", 0.1667, 0.1667, 0.2208], ["N", 0.3333, 0.5, 0.2208], ["N", 0.5, 0.8333, 0.2208], ["N", 0.5, 0.3333, 0.2208], ["N", 0.6667, 0.6667, 0.2208], ["N", 0.8333, 1.0, 0.2208], ["N", 0.6667, 0.1667, 0.2208], ["N", 0.8333, 0.5, 0.2208], ["N", 0.0, 0.8333, 0.2208], ["N", 1.0, 0.3333, 0.2208], ["H", 0.3333, 1.0, 0.2413], ["H", 0.1667, 0.1667, 0.2413], ["H", 0.3333, 0.5, 0.2413], ["H", 0.5, 0.8333, 0.2413], ["H", 0.6667, 0.6667, 0.2413], ["H", 0.6667, 0.1667, 0.2413], ["H", 0.8333, 0.5, 0.2413], ["H", 0.0, 0.8333, 0.2413], ["H", 1.0, 0.3333, 0.2413], ["O", 0.4743, 0.0131, 0.9606], ["O", 0.8954, 0.3852, 0.8962], ["Sr", 0.0407, 0.0337, 0.8843], ["B", 0.1847, 0.1831, 0.5968], ["O", 0.1224, 0.0075, 0.7724], ["O", 0.8332, 0.1101, 0.8412], ["Sr", 0.0033, 0.077, 0.6822], ["Sr", 0.689, 0.0421, 0.7134], ["Sr", 0.2716, 0.5952, 0.8065], ["B", 0.2804, 0.0533, 0.6813], ["B", 0.6412, 0.7518, 0.7848], ["O", 0.5153, 0.2825, 0.9116], ["Sr", 0.0077, 0.0791, 0.8089], ["O", 0.6059, 0.1961, 0.8271], ["O", 0.3388, 0.8512, 0.8203], ["O", 0.3272, 0.6389, 0.9609], ["O", 0.974, 0.5717, 0.9659], ["O", 0.378, 0.9404, 0.8958], ["O", 0.437, 0.1091, 0.741], ["Sr", 0.6391, 0.2725, 0.9504], ["O", 0.1567, 0.1181, 0.8436], ["Sr", 0.2518, 0.3656, 0.8623], ["O", 0.1805, 0.8334, 0.6006], ["Sr", 0.9716, 0.3894, 0.6873], ["B", 0.7472, 0.0515, 0.8629], ["B", 0.9013, 0.265, 0.8929], ["B", 0.6229, 0.2398, 0.8011], ["O", 0.1905, 0.7093, 0.9045], ["Sr", 0.3226, 0.0372, 0.8479], ["O", 0.6589, 0.6397, 0.7772], ["O", 0.9009, 0.8433, 0.6613], ["O", 0.1268, 0.6132, 0.7694], ["O", 0.3926, 0.2393, 0.9656], ["Sr", 0.259, 0.1843, 0.7412], ["Sr", 0.3659, 0.7172, 0.8676], ["Sr", 0.7322, 0.2309, 0.6225], ["O", 0.6349, 0.3548, 0.6001], ["O", 0.6326, 0.7843, 0.5981], ["O", 0.4389, 0.6097, 0.9033], ["Sr", 0.9929, 0.6673, 0.6251], ["Sr", 0.6653, 0.3074, 0.8735], ["B", 0.1036, 0.6294, 0.743], ["O", 0.2523, 0.4001, 0.729], ["O", 0.0679, 0.3137, 0.7962], ["O", 0.2786, 0.2235, 0.904], ["O", 0.1448, 0.8795, 0.8843], ["Sr", 0.2856, 0.0454, 0.9377], ["O", 0.0757, 0.0472, 0.5961], ["Sr", 0.318, 0.744, 0.6913], ["Sr", 0.5662, 0.2555, 0.6972], ["O", 0.0968, 0.6073, 0.6646], ["O", 0.3203, 0.207, 0.5959], ["Sr", 0.2632, 0.8913, 0.7741], ["O", 0.5587, 0.1303, 0.7814], ["O", 0.6641, 0.531, 0.9733], ["O", 0.9903, 0.5232, 0.7292], ["O", 0.8245, 0.6898, 0.5991], ["Sr", 0.8557, 0.9163, 0.6178], ["Sr", 0.4697, 0.7923, 0.6244], ["O", 0.7579, 0.5472, 0.8581], ["Sr", 0.3399, 0.3949, 0.6812], ["O", 0.106, 0.3061, 0.6657], ["O", 0.1241, 0.5252, 0.8471], ["O", 0.1395, 0.3202, 0.9601], ["Sr", 0.9968, 0.6198, 0.8714], ["Sr", 0.0978, 0.5024, 0.9359], ["Sr", 0.3337, 0.0379, 0.624], ["O", 0.0133, 0.2499, 0.8982], ["O", 0.734, 0.2092, 0.6751], ["O", 0.1949, 0.7531, 0.7299], ["O", 0.6963, 0.849, 0.9613], ["Sr", 0.5897, 0.9506, 0.8139], ["Sr", 0.1408, 0.4479, 0.6259], ["Sr", 0.4938, 0.825, 0.9339], ["O", 0.8372, 0.858, 0.9054], ["O", 0.8478, 0.7228, 0.7221], ["O", 0.3589, 0.1812, 0.6687], ["Sr", 0.8948, 0.9, 0.7518], ["O", 0.8137, 0.2091, 0.9628], ["O", 0.3164, 0.6187, 0.598], ["O", 0.8397, 0.125, 0.6007], ["O", 0.5585, 0.4555, 0.7127], ["O", 0.4399, 0.5721, 0.8392], ["O", 0.6857, 0.2353, 0.74], ["O", 0.4853, 0.5934, 0.652], ["O", 0.9175, 0.1018, 0.7253], ["Sr", 0.9232, 0.3512, 0.8236], ["O", 0.1834, 0.0385, 0.7005], ["O", 0.6962, 0.3744, 0.7931], ["O", 0.7709, 0.1428, 0.8853], ["O", 0.6351, 0.9193, 0.8628], ["O", 0.5106, 0.7396, 0.782], ["B", 0.2383, 0.8442, 0.8957], ["Sr", 0.4736, 0.5975, 0.7406], ["Sr", 0.6522, 0.6971, 0.8771], ["Sr", 0.0343, 0.3377, 0.7511], ["B", 0.411, 0.2654, 0.894], ["Sr", 0.0374, 0.7713, 0.6943], ["O", 0.4391, 0.2896, 0.867], ["Sr", 0.3726, 0.4273, 0.9393], ["Sr", 0.6808, 0.6923, 0.6862], ["O", 0.1673, 0.2966, 0.5957], ["O", 0.5463, 0.7912, 0.7077], ["Sr", 0.9191, 0.0963, 0.9412], ["O", 0.2986, 0.9427, 0.674], ["O", 0.7549, 0.8778, 0.7926], ["O", 0.9643, 0.4656, 0.6009], ["B", 0.5629, 0.163, 0.7535], ["Sr", 0.7575, 0.5122, 0.7476], ["O", 0.0367, 0.9742, 0.9617], ["Sr", 0.598, 0.495, 0.8221], ["Sr", 0.8383, 0.7513, 0.9444], ["O", 0.5118, 0.0123, 0.6027], ["Sr", 0.5735, 0.5386, 0.6117]]}, "definitions": "The barrier for holes is the channel's valence edge less the insulator's, and that for electrons is the insulator's conduction edge less the channel's. By our own rule, the glass's valence edge passes over one filled level for every 20 anions, which in oxides usually puts it 0.2 to 0.7 eV under the highest, and with nitrogen can put it further. Its conduction edge passes over up to as many empty levels that are spread over fewer than ten atoms.", "run_times": ["r²SCAN and HSE06 on the channel's crystal (4 atoms): 11 s on 16 vCPUs (Intel Xeon).", "melt, quench and vibrations of the glass with PET-MAD, 6 runs (105 atoms): 1,417 to 2,398 s each on 4 vCPUs (AMD EPYC).", "r²SCAN relaxation of the glass in the DFT code, 6 runs (105 atoms): 126 to 584 s each on 16 vCPUs (AMD EPYC, Intel Xeon).", "levels of the glass in the DFT code, once with HSE06 and twice with dielectric-dependent PBE0, 6 runs (105 atoms): 237 to 381 s each on 16 vCPUs (AMD EPYC, Intel Xeon).", "melt and quench of the insulator on the channel with PET-MAD, 10 runs (282 atoms): 996 to 1,590 s each on 16 vCPUs (AMD EPYC).", "r²SCAN relaxation of the stack in the DFT code, 10 runs (372 atoms): 498 to 1,105 s each on 16 vCPUs (AMD EPYC, Intel Xeon)."]}